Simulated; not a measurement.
{"formula": "AgHgVO4", "space_group": "C2", "property": "surface energy and band edges", "of": {"face": "(0 1 0)", "terminations": ["2 O, with 2 O at 0.11 Å and 2 O at 0.51 Å beneath it as cut", "2 O, with Ag2HgV2 at 1.69 Å beneath it as cut"]}, "method": {"name": "r²SCAN on a slab, with HSE06 for the band edges that are marked so", "program": "dft", "known_error": "We haven't tested such a face's values against measurement."}, "notes": ["The slab's two sides differ, so its energy and stress are their means, and any pair of numbers is in the order of the terminations.", "The slab is bare and stoichiometric. A learned potential (PET-OMat) chose its cut and starting positions, from which r²SCAN relaxed it, with its middle held. A reconstruction may have been missed.", "The values leave out spin–orbit coupling.", "The remaining notes are on the crystal's structure and ground state.", "A real form can lie above another if it is made at high pressure or temperature. DFT can also misrank two forms, as r²SCAN puts rutile above anatase, and hcp Co above bcc.", "r²SCAN puts Cu's and Ag's filled d levels too high, so such a compound's gap is typically 0.8 to 1.5 eV too narrow, and can close."], "caution": "Some of these results are doubtful; see the notes after them.", "structure": {"cell": {"a": 10.321, "b": 5.438, "c": 7.158, "beta": 98.43}, "sites": [["Ag", "4c", 0.1331, 0, 0.2173], ["Hg", "2a", 0, 0.5253, 0], ["Hg", "2b", 0, 0.4858, 0.5], ["V", "4c", 0.187, 0.9894, 0.7283], ["O", "4c", 0.1355, 0.1364, 0.5239], ["O", "4c", 0.117, 0.1157, 0.9029], ["O", "4c", 0.1379, 0.5419, 0.2328], ["O", "4c", 0.1434, 0.6827, 0.7146]], "relaxed_in": "r²SCAN", "starting_structure": "a measured one from the Crystallography Open Database", "slab": {"atoms": 84, "thickness_A": 16.3, "surface_cell": {"a": 7.16, "b": 10.32, "gamma": 81.6}}}, "values": {"mean_surface_energy_J_per_m2": 0.45, "ionisation_energy_eV": null, "electron_affinity_eV": null, "mean_tensile_surface_stress_averaged_over_directions_N_per_m": 1.5, "outer_atoms_move_out_from_slab_middle_A": [{"O": -0.22}, {"O": -0.62}]}, "ground_state": {"method": "r²SCAN", "program": "dft", "energy_above_hull_meV_per_atom": 28, "magnetic_order": "none"}, "notes_on_the_results": {"notes": ["Once relaxed, the slab seems to have an electric field inside, which tilts its levels from one face to the other. So its levels are unreliable, and aren't given as values.", "Relaxing moves O atoms by up to 1.0 Å, so the values are of a face that has rearranged, and may no longer end as it was cut.", "The slab has a gap of at most 0.5 eV, because its faces have states of their own or charge passes between them. Moments or a larger reconstruction could widen the gap and lower the energy.", "The surface stress isn't converged with thickness: a thinner slab gives 1.0 N/m.", "The cut breaks 5.5 Ag–O (2.49 Å) and 5.5 Hg–O (2.24 to 2.35 Å) bonds per nm², besides 5.5 Hg–O (2.67 to 2.83 Å) and 2.7 Ag–O (2.95 Å) contacts, for the two new faces together.", "Another cut of this face, which the learned potential puts about as low or lower, wasn't calculated to the end or failed a check.", "The remaining notes are on the crystal's structure and ground state.", "The crystal lies 28 meV per atom above another structure of this formula, one from our own calculations in space group P-1."]}, "run_times": {"this_property": ["The learned potential PET-OMat, first guess at the structure, which DFT may not use (14 atoms): 7 s on 4 vCPUs (AMD EPYC).", "The learned potential PET-OMat, screening and relaxations of candidate slabs, 4 runs (at most 128 atoms): from 3.1 min (1 face) to 20 min (15 faces) on 16 vCPUs (AMD EPYC), summing to 32 min.", "r²SCAN single point, 15 runs: from 14 s (14 atoms, 156 k-points) to 3.7 min (84 atoms, 48 k-points, cell with vacuum) on 16 vCPUs, summing to 14 min.", "r²SCAN single point, 4 runs: from 18 s (14 atoms, 64 k-points) to 41 s (28 atoms, 32 k-points) on 4 vCPUs (AMD EPYC), summing to 1.7 min.", "r²SCAN relaxation in a fixed cell, 6 runs (cell with vacuum): from 33 s (56 atoms, 6 k-points, 8 steps) to 2.3 min (84 atoms, 12 k-points, 9 steps) on 16 vCPUs, summing to 7.8 min.", "r²SCAN single point with band energies, 3 runs (84 atoms, cell with vacuum): from 1.7 min (12 k-points, bands at 17 k-points) to 1.8 min (8 k-points, bands at 18 k-points) on 16 vCPUs (AMD EPYC), summing to 5.2 min.", "r²SCAN single point with band energies, 2 runs (14 atoms, bands at 1 k-point): 12 s (36 k-points) and 15 s (50 k-points) on 4 vCPUs (AMD EPYC).", "HSE06 single point with band energies (14 atoms, 50 k-points, bands at 3 k-points): 27 s on 16 vCPUs (AMD EPYC).", "HSE06 single point, 2 runs (56 atoms, 6 k-points, cell with vacuum): 2.7 to 3.2 min each on 16 vCPUs (AMD EPYC).", "Together these used 18 vCPU-hours.", "These runs were for 5 cuts of its faces together."]}}